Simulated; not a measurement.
{"film": "amorphous Y₂O₃", "guest": "Mg", "charge": "+2", "method": "Plane-wave PAW DFT in our DFT code, at Γ, in fixed periodic cells with one added atom of the guest. Many starts were proposed by a learned potential, and r²SCAN found every structure here, with a cutoff of 330 eV, coarse grids and a held total spin. Energies are single points at those structures, with a free spin and the program's search for lower electronic states, in r²SCAN, r²SCAN+rVV10 and PBEsol at 570 eV, and in HSE06 and DD-PBE0 at 510 eV. (The cutoffs are smooth, and the program's warnings quote their upper ends, 10% higher.) Another method may prefer another site, spin or path than r²SCAN's. DD-PBE0 is PBE0 with 1/ε∞ of exact exchange, here 0.26. A full shell with a wide gap was tested for a magnetic state only in r²SCAN. There is no spin–orbit coupling, and no thermal or zero-point term. A cell's highest filled and lowest empty Kohn–Sham levels are given where they lie at the guest, shifted for its images, which can put them outside the gap.", "cells": "The film is modelled by 6 periodic cells, with no surface, which were chosen from 12 for a low energy and a wide gap. First the learned potential PET-MAD-S 1.6 quenched them from the melt at a median rate of about 600 K/ps, with springs to keep hot anions from pairing. r²SCAN, in an earlier build of our DFT code, then aged each by keeping whichever of over 100 local disturbances lowered it, and r²SCAN+rVV10 relaxed it to zero stress. This record uses 2 of them.", "check_against_measurements": "This film and charge haven't been checked. In the method's main check, which it missed, singly charged ions' barriers in SiO₂ and As₂Se₃ were about a quarter too low. Six looser comparisons were from 56% too low to 31% too high, and four disputed or doubtful measurements were missed by factors of 2 to 9.", "known_errors": "Cells' barriers scatter by a median 21% of their mean. A missed chain leaves a barrier too high, and a missed site too low. Searched twice as hard from another seed, 11 barriers under 2.8 eV moved by a mean of 7% (37% at worst). Higher ones are usually too high: 11 moved by a mean of 12% (39% at worst), mostly downwards. The RPA, at r²SCAN's structures, differed from 113 full shells' barriers by a mean of 4%, and VASP's r²SCAN from 14 barriers by 1%. In cells four times as large, 9 barriers at charge +1 moved by a mean of 1.4%, and 3 other saddles weren't found again. Real films have rarer and deeper traps, and other defects, than a few small cells do.", "film_alone": {"atoms_in_a_cell": {"O": 63, "Y": 42}, "density_g_per_cm3": 5.17, "r²SCAN_permittivity_at_Γ_as_a_median_of_three_cells": {"static": 17.87, "optical": 3.85}, "gap_at_Γ_eV": {"r²SCAN": 4.31, "r²SCAN+rVV10": 4.23, "PBEsol": 3.71, "HSE06": 5.28, "DD-PBE0": 6.1}}, "definitions": "A cell's barrier is the highest top on the lowest chain of hops found that takes the guest from its lowest site to a site at least 10 Å away, and counts from the lowest site. The search, in r²SCAN, pulled the guest from the low sites in many directions, ran elastic bands between some of them, converged the saddles that mattered, and relaxed to both sides of each. The other methods were run only at the first site and r²SCAN's one or two highest tops, so they can miss their own highest. It's that atom's own barrier, with no field and no other defect. The charge is the whole cell's, and the barrier has no correction for its images. The film's strain energy is that of its atoms as they stand, with the guest taken away, over the untouched film. Its lasting change compares the last site with the first, each emptied and relaxed. Two of the film's atoms count as bonded up to 0.33 Å over their covalent radii's sum, unless both are Si, Ge, B or P and they share two or more N, O or C neighbours. A bond is listed as broken or made only if their distance also changes by over 0.5 Å, and a metal's contacts with metals, Si or Ge aren't listed.", "this_charge's_mean_energy_over_the_stablest_at_mid-gap_eV": {"r²SCAN": 0.0, "HSE06": 0.0}, "mean_barrier_eV": {"r²SCAN": 3.21, "r²SCAN+rVV10": 3.19, "PBEsol": 3.19, "HSE06": 3.4, "DD-PBE0": 3.41}, "methods_spread_percent_of_r²SCAN's": 7, "methods_agree_on_the_cells'_order": true, "rates": {"about": "log₁₀ of the rate a second of such a move, from each method's mean barrier, with an assumed prefactor of 10¹³ a second, no field, and the film and the charge unchanged. An error of 0.2 eV is 1.5 powers of ten at 400 °C.", "100 °C": {"r²SCAN": -30.4, "r²SCAN+rVV10": -30.1, "PBEsol": -30.1, "HSE06": -32.9, "DD-PBE0": -33.1, "r²SCAN's_slowest_and_fastest_cells": [-36.7, -24.0]}, "400 °C": {"r²SCAN": -11.0, "r²SCAN+rVV10": -10.9, "PBEsol": -10.9, "HSE06": -12.5, "DD-PBE0": -12.5, "r²SCAN's_slowest_and_fastest_cells": [-14.6, -7.5]}}, "by_cell": {"cell 1": {"search": "7 paths that a learned potential proposed, 211 pulls and 9 bands met 129 sites and 33 converged saddles, in 12,699 force calls, of which the last 5,034 gained little or nothing.", "barrier_eV": {"r²SCAN": 3.68, "r²SCAN+rVV10": 3.65, "PBEsol": 3.73, "HSE06": 3.92, "DD-PBE0": 3.93}, "r²SCAN": {"lowest_site": {"film's_bonds_changed": {"broken": {"Y–O": 16}, "made": {"Y–O": 16}}, "neighbours_Å": "O 1.95, O 1.96, O 1.99, O 2.00", "guest's_Bader_charge_e": 1.73, "cell's_moment_μB": 0, "film's_strain_energy_eV": 3.06, "atoms_within_3.6_Å_of_the_guest_xyz": "O -1.51 1.19 -0.31; O -1.20 -1.48 0.46; O 0.62 1.00 1.60; O 1.59 0.06 -1.20; Y 2.32 1.89 0.62; Y -2.94 -0.08 1.02; O -1.29 -1.10 -2.66; Y 0.87 -1.38 -2.82; O 1.95 -2.23 1.48; Y 1.65 -0.52 2.89; Y -2.42 0.83 -2.29; Y -0.34 -3.09 1.78"}, "highest_top": {"distance_from_the_lowest_site_Å": 8.4, "film's_bonds_changed_since_then": {"broken": {"Y–O": 25}, "made": {"Y–O": 26}}, "neighbours_Å": "O 1.98, O 2.05, O 2.05, O 2.13, O 2.18, O 2.45", "guest's_Bader_charge_e": 1.73, "cell's_moment_μB": 0, "film's_strain_energy_eV": 5.91}, "hops": [{"top_eV": 1.39, "neighbours_at_the_top_Å": "O 1.91, O 1.92, O 2.06, O 2.10", "next_site_eV": 0.73, "neighbours_there_Å": "O 1.92, O 1.93, O 1.98, O 2.05", "guest_moves_Å": 2.1, "film's_largest_move_Å": 1.3}, {"top_eV": 3.45, "neighbours_at_the_top_Å": "O 1.91, O 1.97, O 2.00, O 2.32", "next_site_eV": 2.6, "neighbours_there_Å": "O 2.08, O 2.10, O 2.10, O 2.11, O 2.17, O 2.47, Y 2.80", "guest_moves_Å": 3.0, "film's_largest_move_Å": 1.3, "lesser_sites_passed": 6}, {"top_eV": 3.08, "neighbours_at_the_top_Å": "O 2.03, O 2.03, O 2.04, O 2.06", "next_site_eV": 0.75, "neighbours_there_Å": "O 2.02, O 2.04, O 2.06, O 2.10", "guest_moves_Å": 2.9, "film's_largest_move_Å": 1.9}, {"top_eV": 2.79, "neighbours_at_the_top_Å": "O 1.88, O 1.89, O 1.93, O 2.46", "next_site_eV": 1.99, "neighbours_there_Å": "O 1.88, O 1.89, O 1.92, O 1.96", "guest_moves_Å": 2.7, "film's_largest_move_Å": 2.3, "lesser_sites_passed": 7}, {"top_eV": 2.55, "neighbours_at_the_top_Å": "O 1.84, O 1.90, O 1.95, O 2.52, O 2.57", "next_site_eV": 1.98, "neighbours_there_Å": "O 1.89, O 1.89, O 1.92, O 2.12", "guest_moves_Å": 2.3, "film's_largest_move_Å": 1.3, "lesser_sites_passed": 6}, {"top_eV": 3.68, "top_is": "a site with next to no barrier beside it", "neighbours_at_the_top_Å": "O 1.98, O 2.05, O 2.05, O 2.13, O 2.18, O 2.45", "next_site_eV": 2.14, "neighbours_there_Å": "O 1.88, O 1.98, O 1.98, O 2.02", "guest_moves_Å": 3.5, "film's_largest_move_Å": 1.9, "lesser_sites_passed": 1}], "film's_bonds_changed_at_the_end": {"broken": {"Y–O": 21}, "made": {"Y–O": 24}}, "lasting_change_in_the_film_eV": 0.58}}, "cell 2": {"search": "7 paths that a learned potential proposed, 171 pulls and 12 bands met 94 sites and 31 converged saddles, in 8,081 force calls, of which the last 3,892 gained little or nothing.", "barrier_eV": {"r²SCAN": 2.74, "r²SCAN+rVV10": 2.72, "PBEsol": 2.64, "HSE06": 2.89, "DD-PBE0": 2.9}, "r²SCAN": {"lowest_site": {"film's_bonds_changed": {"broken": {"Y–O": 3}, "made": {"Y–O": 1}}, "guest's_Bader_charge_e": 1.74, "cell's_moment_μB": 0, "film's_strain_energy_eV": 3.33, "atoms_within_3.6_Å_of_the_guest_xyz": "O -1.29 0.57 1.40; O 1.46 -0.81 -1.12; O -0.41 1.47 -1.42; O -1.39 -1.35 -1.02; O 1.77 -0.07 1.48; Y 0.38 1.64 2.44; O 1.42 2.61 0.78; Y -2.09 0.41 -2.25; Y 0.34 -2.55 -1.85; Y 1.26 0.52 -2.90; Y 2.81 -1.84 0.35; Y 3.23 1.50 0.06; Y -2.37 -2.61 0.57"}, "highest_top": {"distance_from_the_lowest_site_Å": 10.7, "film's_bonds_changed_since_then": {"broken": {"Y–O": 11}, "made": {"Y–O": 11}}, "guest's_Bader_charge_e": 1.73, "cell's_moment_μB": 0, "film's_strain_energy_eV": 5.35, "atoms_within_3.6_Å_of_the_guest_xyz": "O -0.99 -1.54 -0.56; O -0.72 1.48 -1.01; O 1.25 1.04 1.42; O -1.24 -0.32 1.93; O 1.60 -2.15 0.32; O 1.86 -0.31 -1.99; Y 0.00 2.68 0.64; Y -0.32 -2.30 1.54; Y 0.57 -2.53 -1.81; Y 2.77 -0.75 1.80; Y -2.87 -1.04 -1.61; O 1.00 -1.30 3.14"}, "hops": [{"top_is": "the highest point of a pull or a band, as no saddle converged", "neighbours_at_the_top_Å": "O 1.98, O 2.00, O 2.08, O 2.33, O 2.52, O 2.62, Y 2.73", "neighbours_there_Å": "O 1.90, O 1.96, O 2.00, O 2.01", "guest_moves_Å": 6.7, "film's_largest_move_Å": 1.4, "lesser_sites_passed": 4}, {"neighbours_at_the_top_Å": "O 1.87, O 1.89, O 2.04, O 2.44", "guest_moves_Å": 2.2, "film's_largest_move_Å": 0.9, "lesser_sites_passed": 1}, {"neighbours_at_the_top_Å": "O 1.92, O 2.00, O 2.03, O 2.07, O 2.57", "neighbours_there_Å": "O 1.88, O 1.91, O 1.99, O 2.01", "guest_moves_Å": 0.5, "film's_largest_move_Å": 2.2, "lesser_sites_passed": 2}, {"neighbours_there_Å": "O 1.98, O 1.99, O 2.10, O 2.14, O 2.24", "guest_moves_Å": 2.9, "film's_largest_move_Å": 0.9}], "film's_bonds_changed_at_the_end": {"broken": {"Y–O": 10}, "made": {"Y–O": 10}}, "lasting_change_in_the_film_eV": 0.03}}}, "run_times": ["further relaxations at one charge, in r²SCAN at the searches' cutoff, in our DFT code, 2 runs (106 atoms): 900 to 1,502 s each on 8 vCPUs (AMD EPYC, AMD EPYC 9755).", "a stretch of the search for hops, in r²SCAN at the searches' cutoff, in our DFT code, 6 runs (106 atoms): 2,026 to 7,476 s each on 16 vCPUs (AMD EPYC 9755, Intel Xeon, Intel Xeon 6975P-C).", "searches for saddles and their ends with a learned potential, and not DFT, 4 runs (106 atoms): 573 to 678 s each on one shared H100.", "saddles from proposed paths, in r²SCAN at the searches' cutoff, in our DFT code, 2 runs (106 atoms): 3,198 to 8,082 s each on 8 vCPUs (AMD EPYC, Intel Xeon).", "single points in r²SCAN, with the search for lower states, in our DFT code, 8 runs (105 to 106 atoms): 221 to 864 s each on 8 vCPUs (AMD EPYC 9755, Intel Xeon).", "single points in r²SCAN, then r²SCAN+rVV10, then PBEsol, with the search for lower states, in our DFT code, 4 runs (106 atoms): 189 to 573 s each on 8 vCPUs (AMD EPYC 9755, Intel Xeon).", "single points in HSE06, then DD-PBE0, with the search for lower states, in our DFT code, 4 runs (106 atoms): 15 to 20 s each on one H100.", "relaxations of the film with the guest taken out, in r²SCAN at the searches' cutoff, in our DFT code, 2 runs (105 atoms): 423 to 1,043 s each on 4 vCPUs (AMD EPYC 9755, Intel Xeon).", "bands that could complete a lower chain, in r²SCAN at the searches' cutoff, in our DFT code (106 atoms): 39 s on one H100."]}